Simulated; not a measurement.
{"formula": "Ni6In2C", "space_group": "P4/mmm", "property": "relaxed structure and formation energy", "method": {"name": "r²SCAN", "program": "dft", "known_error": "On magnetic metals in our tests, it missed measured formation enthalpies by 0.08 eV per atom and volumes by 2% on average. Its competing phases and elements may have used any of our builds. Put on one zero, their energies agreed within 0.13 meV per atom in nine of ten, but about one magnetic run in fifty ended in another state."}, "notes": ["A learned potential took the relaxation's first steps, and DFT finished it. No distortion of lower symmetry was looked for, except any that an order of spins or orbitals brings, so the crystal may be unstable against one.", "The hull is built from a list of measured and predicted phases of these elements, in the same method. Most of those were relaxed by a learned potential and then loosely by DFT, which in a few left the potential's cell as it was.", "In our tests the cohesive energies of 22 transition metals missed by 0.4 eV per atom on average, and a compound carries its elements' errors in proportion.", "The states at the Fermi level are averaged over about 0.1 eV.", "A label such as Ni1 counts that element's sites, in the structure's order.", "The relaxed crystal is itself among the listed phases, one from the Materials Project."], "caution": "Some of these results are doubtful; see the notes after them.", "structure": {"cell": {"a": 3.81, "c": 7.398}, "sites": [["Ni", "2e", 0, 0.5, 0.5], ["Ni", "2f", 0, 0.5, 0], ["Ni", "2g", 0, 0, 0.254], ["In", "2h", 0.5, 0.5, 0.2603], ["C", "1a", 0, 0, 0]], "relaxed_in": "r²SCAN", "before_relaxation": {"source": "a calculated one from the Materials Project", "space_group": "P4/mmm", "cell": {"a": 3.837, "c": 7.506}, "sites": [["Ni", "2e", 0, 0.5, 0.5], ["Ni", "2f", 0, 0.5, 0], ["Ni", "2g", 0, 0, 0.2533], ["In", "2h", 0.5, 0.5, 0.2612], ["C", "1a", 0, 0, 0]]}}, "values": {"formation_energy_eV_per_atom": -0.059, "energy_above_hull_meV_per_atom": 50, "cohesive_energy_eV_per_atom": 4.54, "band_gap_eV": 0.0, "states_at_fermi_level_per_eV_per_atom": 0.67, "unenhanced_sommerfeld_coefficient_mJ_per_K2_per_mol_of_atoms": 1.59, "density_g_per_cm3": 9.18, "volume_Å3_per_atom": 11.93, "magnetic_order": "ferromagnetic", "kind_of_order_is_decided_in_this_method": false, "net_moment_μB_per_formula_unit": 0.99, "dimensions_of_bonding": 3, "is_polar": false, "nearest_neighbours_Å": {"Ni–C": 1.88, "Ni–In": 2.6}, "neighbours": {"Ni1": "4 In at 2.60 Å and 8 Ni (4 at 2.63 and 4 at 2.69 Å) [cuboctahedron]", "Ni2": "2 C at 1.90 Å (180° apart), 8 Ni (4 at 2.68 and 4 at 2.69 Å) and 4 In at 2.71 Å", "Ni3": "1 C at 1.88 Å, 8 Ni (4 at 2.63 and 4 at 2.68 Å) and 4 In at 2.69 Å", "In": "12 Ni (4 at 2.60, 4 at 2.69 and 4 at 2.71 Å) [cuboctahedron]", "C": "6 Ni (2 at 1.88 and 4 at 1.90 Å) [CNi₆ octahedron]"}, "shortest_distances_of_other_pairs_Å": {"In–In": 3.55}, "lowest_mixture_of_other_formulas": [{"formula": "NiIn", "space_group": "P6/mmm", "share_of_atoms": 0.444, "formation_energy_eV_per_atom": -0.222, "structure_is_from": "the Materials Project"}, {"formula": "Ni", "share_of_atoms": 0.444}, {"formula": "C", "share_of_atoms": 0.111}], "energy_above_that_mixture_meV_per_atom": 40}, "notes_on_the_results": {"notes": ["The formation energy is relative to ferromagnetic fcc Ni, tetragonal In and graphite.", "The crystal lies 50 meV per atom above another structure of this formula, one built by analogy with a form of Ni₆In₂N, in space group Fm-3m. That structure has a formation energy of −0.109 eV per atom and 11.8 Å³ per atom, and is listed with 9 atoms in its primitive cell. On its own mesh of k-points, that structure's gap is zero in r²SCAN.", "The magnetic order is undecided, since the lowest states are too close to rank with confidence. DFT often gives a metal weak moments that the real one lacks, so this one's may not be real."]}, "run_times": {"relaxation_and_ground_state": ["The learned potential PET-OMat, first guess at the structure, which DFT may not use (9 atoms): 8 s on 4 vCPUs (Intel Xeon).", "r²SCAN single point, 11 runs: from 8 s (9 atoms, 294 k-points, light settings) to 33 s (9 atoms, 810 k-points, spin-polarised) on 4 vCPUs (AMD EPYC), summing to 3.3 min.", "r²SCAN relaxation (9 atoms, 384 k-points, spin-polarised, 6 steps): 16 s on 16 vCPUs (AMD EPYC).", "r²SCAN single point, 4 runs (spin-polarised, light settings): from 1.7 min (18 atoms, 196 k-points) to 3.5 min (9 atoms, 294 k-points) on 4 vCPUs (AMD EPYC), summing to 9.6 min.", "r²SCAN single point, 4 runs (18 atoms, spin-polarised, light settings): from 44 s (147 k-points) to 72 s (150 k-points) on 16 vCPUs, summing to 3.8 min.", "r²SCAN single point with band energies (9 atoms, 810 k-points, bands at 205 k-points, spin-polarised): 16 s on 16 vCPUs (AMD EPYC).", "Together these used 2.0 vCPU-hours."]}}